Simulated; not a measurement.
{"formula": "MnNi2RhN", "space_group": "P4/mmm", "property": "Bader charges", "method": {"name": "r²SCAN, with Bader's analysis of the density", "program": "our DFT code", "known_error": "In our tests on over 100 crystals, our DFT code's and VASP's mean charges of an element differed by 0.01 e in the median, and by about 0.3 e at most, in perchlorates, where our DFT code's match a calculation with all the electrons."}, "notes": ["A Bader charge is not an oxidation state: in a salt it's usually smaller, and in an alloy it also counts how the atoms share the space.", "Our own script averages the atoms' charges, and gives any maximum of the density on a bond between two like atoms of a non-metal or metalloid to those atoms.", "Electrons between the atoms, as in an electride, count as an atom's unless the density has a maximum there.", "The remaining notes are on the crystal's structure and ground state.", "r²SCAN can give a metal moments that are too large, or that the real one lacks, and can choose the wrong order."], "caution": "The crystal's structure or ground state is in some doubt; see the notes after the results.", "values": {"mean_charges_e": {"Mn": 1.08, "Ni": 0.43, "Rh": -0.58, "N": -1.35}, "mean_basin_volumes_Å3": {"Mn": 9.4, "Ni": 10.1, "Rh": 17.5, "N": 8.1}}, "structure": {"cell": {"a": 3.764, "c": 3.892}, "sites": [["Mn", "1a", 0, 0, 0], ["Ni", "2e", 0, 0.5, 0.5], ["Rh", "1c", 0.5, 0.5, 0], ["N", "1b", 0, 0, 0.5]], "relaxed_in": "r²SCAN", "starting_structure": "a calculated one from the Alexandria database"}, "ground_state": {"method": "r²SCAN", "program": "our DFT code", "energy_above_hull_meV_per_atom": 89, "magnetic_order": "ferrimagnetic"}, "notes_on_the_results": {"notes": ["The remaining notes are on the crystal's structure and ground state.", "In its magnetic order, a distortion shifts atoms by up to 0.02 Å, which is averaged out in the structure that is given.", "The ground state leaves out spin–orbit coupling, which is strong on Rh, and can change or remove the moments, and with them the order and any gap."]}, "run_times": {"this_property": ["Our DFT code, r²SCAN single point with Bader charges (20 atoms, 392 k-points, spin-polarised): 2.4 min on 16 vCPUs (Intel Xeon)."]}}